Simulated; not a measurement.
{"formula": "Cu4AlSi", "space_group": "Cmcm", "property": "Bader charges", "method": {"name": "r²SCAN, with Bader's analysis of the density", "program": "our DFT code", "known_error": "In our tests on over 100 crystals, our DFT code's and VASP's mean charges of an element differed by 0.01 e in the median, and by about 0.3 e at most, in perchlorates, where our DFT code's match a calculation with all the electrons."}, "notes": ["Sites are numbered by element in the order of the structure's list, and are given only where an element's atoms differ by 0.05 e or more.", "A Bader charge is not an oxidation state: in a salt it's usually smaller, and in an alloy it also counts how the atoms share the space.", "Our own script averages the atoms' charges, and gives any maximum of the density on a bond between two like atoms of a non-metal or metalloid to those atoms.", "Electrons between the atoms, as in an electride, count as an atom's unless the density has a maximum there."], "structure": {"cell": {"a": 3.571, "b": 17.255, "c": 4.961}, "sites": [["Cu", "4a", 0, 0, 0], ["Cu", "4c", 0, 0.4253, 0.25], ["Cu", "8f", 0, 0.1481, 0.0017], ["Al", "4c", 0, 0.2725, 0.25], ["Si", "4c", 0, 0.5778, 0.25]], "relaxed_in": "r²SCAN", "starting_structure": "a calculated one from the Alexandria database"}, "values": {"mean_charges_e": {"Cu": -0.4, "Al": 1.53, "Si": 0.07}, "charges_of_unlike_sites_e": {"Cu1": -0.03, "Cu2": -0.11, "Cu3": -0.73}, "mean_basin_volumes_Å3": {"Cu": 13.4, "Al": 9.3, "Si": 13.7}}, "ground_state": {"method": "r²SCAN", "program": "our DFT code", "energy_above_hull_meV_per_atom": 81, "magnetic_order": "none"}, "run_times": {"this_property": ["Our DFT code, r²SCAN single point with Bader charges (12 atoms, 560 k-points): 47 s on 4 vCPUs (AMD EPYC)."]}}